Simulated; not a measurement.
{"formula": "ZrPtCuIn", "space_group": "F-43m", "property": "orbital make-up of the electronic states", "method": {"name": "r²SCAN, with Löwdin's projections of the states", "program": "our DFT code", "known_error": "In our tests on 61 crystals, our DFT code and VASP agreed within 0.05 eV on a centre and 1 point on a share nine times in ten, but another choice of orbitals often changes a share by 10 to 60% of itself, and typically moves a centre by 0.1 eV, or by 0.3 for an early metal's d and 0.7 for a metal's p."}, "notes": ["Our DFT code projects the states on free atoms' orbitals, made orthogonal by Löwdin's method, and our own script averages over energy, so counts and shares are approximate.", "A shell's centre is the mean energy of the middle 80% of its filled states, over all its element's atoms, and its marks are the means around their 10% and 90% points. Its count includes its share of the bonds, so a formally empty shell has one too.", "Energies are from the Fermi level, and states are counted down to −12 eV, or −17 for Zr 4d, In 5s and In 5p. A shell may have gaps between its marks, so its centre is a mean and needn't be a level. Weight in a distant band can pull a mark far out, and the centre too.", "Densities of states are of both spins, and are converged to about 5%, except beside narrow peaks and in dips. Those at the Fermi level are averaged over about 0.1 eV, so beside a steep edge they take in its tail.", "The rest of the states lies in shells that aren't named, such as most elements' outer s, or in no orbital, as between the atoms. Most metals' empty p shells aren't projected on, so their neighbours' counts and shares take in part of that weight.", "These states are calculated without spin–orbit coupling, which would split In 5p and Pt 5d."], "values": {"filled_shells": {"Zr 4d": {"electrons_per_atom": 3.1, "centre_eV": -2.63, "lower_mark_eV": -5.7, "upper_mark_eV": -0.3}, "Pt 5d": {"electrons_per_atom": 8.9, "centre_eV": -3.75, "lower_mark_eV": -5.0, "upper_mark_eV": -2.1}, "Cu 3d": {"electrons_per_atom": 9.7, "centre_eV": -3.07, "lower_mark_eV": -4.0, "upper_mark_eV": -2.2}, "In 5s": {"electrons_per_atom": 1.2, "centre_eV": -6.66, "lower_mark_eV": -8.5, "upper_mark_eV": -2.0}, "In 5p": {"electrons_per_atom": 2.6, "centre_eV": -3.34, "lower_mark_eV": -6.1, "upper_mark_eV": -0.6}}, "states_at_the_fermi_level_per_eV_per_atom": 0.34, "mean_states_per_eV_per_atom_in_ranges_from_the_fermi_level": {"−1.5 to 0 eV": 0.56, "−0.3 to 0 eV": 0.55, "0 to 0.3 eV": 0.2, "0 to 1.5 eV": 0.27}, "shares_at_the_fermi_level_percent": {"Zr 4d": 51, "In 5p": 17, "Pt 5d": 12, "Cu 3d": 10, "In 5s": 1, "the rest": 9}, "states_at_the_fermi_level_per_eV_per_atom_of_its_element": {"Zr 4d": 0.7, "Pt 5d": 0.17, "Cu 3d": 0.14, "In 5s": 0.011, "In 5p": 0.23}}, "structure": {"cell": {"a": 6.509}, "sites": [["Zr", "4a", 0, 0, 0], ["Pt", "4c", 0.25, 0.25, 0.25], ["Cu", "4d", 0.75, 0.75, 0.75], ["In", "4b", 0.5, 0.5, 0.5]], "relaxed_in": "r²SCAN", "starting_structure": "a calculated one from the Open Quantum Materials Database"}, "ground_state": {"method": "r²SCAN", "program": "our DFT code", "energy_above_hull_meV_per_atom": 35, "magnetic_order": "none"}, "notes_on_the_results": {"notes": ["Within 1.5 eV of the Fermi level the density of states, per eV and atom and averaged over about 0.1 eV, is highest (0.63) at −1.10 eV. It stays above half of that from −1.88 to +0.03 eV, which reaches beyond those 1.5 eV. Within 1.5 eV of the Fermi level it is lowest (0.14) at +0.30 eV."]}, "run_times": {"this_property": ["Our DFT code, r²SCAN single point with density of states (4 atoms, 10×10×10 k-mesh, 18×18×18 k-mesh for the density of states): 21 s on 4 vCPUs (AMD EPYC)."]}}